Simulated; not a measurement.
{"film": "amorphous In–Ga oxide (In:Ga = 1:1)", "defect": "two H in an oxygen vacancy", "series": "Pairs of H in oxygen vacancies in amorphous In–Ga oxide (In:Ga = 1:1), from site to site", "method": "Plane-wave PAW DFT in our DFT code, at the one k-point (¼, ¼, ¼) and at the film's own fixed lattice. r²SCAN found the structures, with the middle of a smooth cutoff at 330 eV in the searches and then at 540 eV. HSE06, DD-PBE0 and HISS are single points at those structures, at 510 eV. DD-PBE0 has 1/ε∞ = 0.275 of exact exchange, by the film's calculated ε∞, and HISS is a double range-separated hybrid. An even number of electrons was relaxed without spin, and then tested for a lower magnetic state in r²SCAN, but in the hybrids only at saddles with a narrow gap. \"HSE06, relaxed\" is no single point, but has each structure converged again in HSE06. At each charge DFT relaxed starting structures about the site, and for a full shell that stayed there a learned potential proposed more. The lowest form at the site was taken, which needn't be the lowest in the cell. Where hops were searched, it then settled, step by step, into any lower minimum that it reaches with its electrons kept, either over less than 0.2 eV or, if that minimum is no hop away, by a way no higher than its lowest hop. Values are for the settled form unless they say otherwise. At charge 0 only forms with both H on metals were searched, and others may lie lower. At +2, which was searched less widely, the pair is H₂, or one H on metal with a hydroxyl near it. A formation energy has the Fermi level at the conduction edge, counts O from ½O₂ and H from ½H₂ at rest, and has Kumagai and Oba's correction for a charge's images. A level (q/q′) is the Fermi level at which those charges tie. Levels are counted from the same method's conduction edge in the perfect cell, with its atoms at rest, so a negative one is in the gap and a positive one in the band. That edge is at Γ, from a 2×2×2 mesh. Electrons that spread over more than a quarter of the atoms are the band's, and give no value. Atoms' shares and charges, lengths and harmonic wavenumbers are r²SCAN's. A free energy adds the ideal gas and three modes for each atom that comes or goes, and no other change in the film's vibrations or edges. To see whether the glass itself had relaxed, each full shell's form was undone, with any missing O put back in the best of up to 25 holes. A form one hop away wasn't, and may include such a gain. It's the end of one of the lowest few hops, and others may end lower. In, Ga and Zn count as bonded to O within 2.65, 2.35 and 2.5 Å, and to H within 2.45, 2.2 and 2.25. A bond to O is broken or made if it passes that by 0.15 Å on both sides. Coordinates are in Å from the O, the vacant site, the H or the middle of two H.", "film's_making": "The film is modelled by 8 cubic, periodic and stoichiometric cells of 180 atoms, with no surface and no hydrogen of their own. A learned potential cooled each from a melt, at 10 K/ps from 1,900 to 700 K, at no pressure. r²SCAN relaxed the cells to zero pressure, though a cube keeps a shear stress of about 1 GPa, and aged them: it put a vacancy (neutral, and +2) or a proton at each O, or a hydride beside each metal atom, relaxed, undid that and relaxed again, and kept any form that was over 0.04 eV lower with no O–O or metal–metal bond. A wider search can still find lower ones. A sputtered or ALD film isn't made so, and its structure may differ.", "known_errors": "At 34 sites r²SCAN's search was repeated with twice the effort and another seed. Of their 60 forms, 49 kept their energy within 0.05 eV. Seven came out lower, by up to 0.4 eV (about 30% of r²SCAN's gap), and four higher, by up to 0.75. Forms in five compositions were relaxed again in cells eight times as large, in r²SCAN at the lower cutoff and with no new search. Some bare vacancies then gave their electrons to the band, and fell by 0.4 to 1.5 eV (30% of r²SCAN's gap or more), so the small cell can hold forms that a film wouldn't. They were all three neutral ones whose filled level lay within 0.3 eV of the conduction edge, three of 13 from there to 0.7, and seven of nine at +1 within 0.6, but none of 13 deeper forms. With electrons kept at the defect, 39 levels moved by 0.05 eV (root mean square; 4% of that gap), and 81 formation energies by 0.06, but 20 others, in which more than five atoms move over 0.5 Å, by 0.18 (15%). At the same structures, 16 r²SCAN levels differed in VASP by 0.04 eV, and 40 formation energies by 0.07 (root mean squares; 3 and 5% of the gap). From each method's conduction edge, 29 levels lay on average 0.57 eV higher in r²SCAN than in the RPA with G₀W₀'s edge, and 0.40 higher in HSE06 (19 and 14% of G₀W₀'s gap). DD-PBE0's and HISS's differed from the RPA's by 2 and 5% of it (root mean squares), though their gaps are 17% wider.", "lab_check": "We found no measured thermodynamic level or formation energy of this defect in an amorphous film, so those and their trends with composition are unchecked. HSE06's gap of amorphous InGaZnO₄ is 21% under measured ones, and DD-PBE0's and HISS's are 8 to 9% over.", "cell": {"atoms": "In36 Ga36 O108", "side_Å": 13.23, "film's_density_g/cm³": 6.02}, "site": "cell 6, site 79 (In3Ga), an O that was chosen at random, apart from its cell's others", "that_O_in_the_perfect_film": {"its_metals_(and_how_many_O_each_has)": "Ga at 2.02 Å (5 O), In at 2.09 Å (5 O), In at 2.17 Å (5 O), In at 2.33 Å (5 O)", "Bader_charge_e": -1.29, "electron's_potential_energy_over_the_mean_at_O_eV": -0.69, "atoms_within_3.5_Å_xyz": "O 0.00 0.00 0.00; Ga -0.08 -1.53 1.32; In 0.38 -1.21 -1.66; In 1.52 1.10 1.10; In -1.75 1.42 -0.61; O 0.88 -0.33 2.48; O -0.99 -2.46 -0.35; O -2.87 0.29 0.79; O -0.39 2.26 -1.97; O 2.45 1.70 -0.77; O 0.68 2.99 0.96; O -1.64 -1.57 2.28; O -0.90 -0.87 -3.19; O 1.15 -2.91 1.55"}, "cell's_gap_eV": {"r²SCAN": 1.8, "HSE06": 2.84, "DD-PBE0": 3.78, "HISS": 3.79, "HSE06, relaxed": 2.9}, "calculated_static_permittivity_in_the_correction": 12.9, "charges": [{"charge": "+2", "starting_structures": "31, of which 2 went to another place or bonding", "hydrogen_is": "one H on metal and a hydroxyl", "hydrogen": [{"nearest_O_Å": 2.518, "its_metals": "In at 1.79 Å (4 O), In at 2.01 Å (4 O)", "other_H_Å": 2.442, "Bader_charge_e": -0.44}, {"nearest_O_Å": 0.987, "next_O_Å": 1.76, "between_those_O_Å": 2.75, "nearest_O's_metals": "Ga at 1.92 Å (4 O), In at 2.15 Å (4 O)", "other_H_Å": 2.442, "Bader_charge_e": 0.61}], "from_the_chosen_site_Å": 0.75, "film's_change": {"furthest_move": "O by 0.99 Å", "move_over_0.5_Å": "4 O and 2 In", "bonds_broken": "3 In–O and 1 Ga–O", "bonds_made": "4 In–O"}, "atoms_within_3.5_Å_xyz": "H 0.80 -0.14 -0.91; H -0.80 0.14 0.91; O 0.72 -0.44 1.59; O -1.69 0.41 0.59; In 1.97 0.78 0.44; Ga 0.21 -2.14 0.84; In -1.63 1.52 -1.25; In 0.83 -1.34 -2.24; O -0.45 -2.62 -0.93; O 1.11 2.67 0.36; O -1.44 -2.19 1.59; O -0.05 2.03 -2.52", "H's_wavenumbers_cm⁻¹": [3254, 1651, 1208, 796, 727, 569], "formation_energy_eV": {"r²SCAN": 3.16, "HSE06": 3.32, "DD-PBE0": 4.13, "HISS": 4.26, "HSE06, relaxed": 3.42}, "of_which_the_images'_correction_in_r²SCAN_eV": 0.37, "to_add_for_a_free_energy_eV": {"note": "Those two gases can't be in equilibrium together. In H₂, water sets a far lower potential for O, which wasn't calculated."}}, {"charge": "+1", "starting_structures": "2, of which 2 gave electrons to the conduction band", "no_form": "r²SCAN found none here, and the hybrids weren't tried."}, {"charge": "0", "starting_structures": "37", "hydrogen_is": "two H on metals", "hydrogen": [{"nearest_O_Å": 2.525, "its_metals": "In at 1.90 Å (4 O), In at 1.94 Å (4 O)", "other_H_Å": 2.376, "Bader_charge_e": -0.46}, {"nearest_O_Å": 2.686, "its_metals": "In at 1.80 Å (4 O), In at 2.02 Å (4 O)", "other_H_Å": 2.376, "Bader_charge_e": -0.47}], "from_the_chosen_site_Å": 0.64, "film's_change": {"furthest_move": "O by 0.48 Å", "bonds_broken": "1 In–O", "bonds_made": "1 In–O"}, "atoms_within_3.5_Å_xyz": "H 1.05 -0.50 0.24; H -1.05 0.50 -0.24; In -0.07 -0.93 -1.28; In 1.02 1.16 1.17; O -0.08 -0.05 2.45; Ga -0.64 -1.68 1.72; O -1.30 -2.24 -0.01; O 1.90 1.88 -0.70; In -2.41 1.65 -0.41; O 1.33 -2.53 -1.36; O 1.36 -0.30 -2.89; O -1.40 -0.70 -2.84; O 0.18 3.08 1.13; O -1.10 2.70 -1.77", "H's_wavenumbers_cm⁻¹": [1695, 1394, 892, 748, 693, 596], "formation_energy_eV": {"r²SCAN": 4.04, "HSE06": 3.91, "DD-PBE0": 3.92, "HISS": 4.16, "HSE06, relaxed": 3.91}, "a_lower_form_one_hop_away": {"hop": "H moves among the metals", "barrier_in_r²SCAN_eV": 1.0, "formation_energy_eV": {"r²SCAN": 3.64, "HSE06": 3.52, "DD-PBE0": 3.52, "HISS": 3.7, "HSE06, relaxed": 3.52}}, "to_add_for_a_free_energy_eV": {"for its H, against 0.05 bar of H₂": {"100 °C": 0.6, "250 °C": 0.84}, "note": "Those two gases can't be in equilibrium together. In H₂, water sets a far lower potential for O, which wasn't calculated."}}], "level_(+2/0)_from_the_conduction_edge_eV": {"r²SCAN": 0.44, "HSE06": 0.29, "DD-PBE0": -0.1, "HISS": -0.05, "HSE06, relaxed": 0.24}, "that_level_with_the_lower_forms_one_hop_away_eV": {"r²SCAN": 0.24, "HSE06": 0.1, "DD-PBE0": -0.31, "HISS": -0.28, "HSE06, relaxed": 0.05}, "stable_charge_at_the_conduction_edge,_before_any_hop": {"r²SCAN": "+2", "HSE06": "+2", "DD-PBE0": "0", "HISS": "0", "HSE06, relaxed": "+2"}, "those_methods_agree_on_it": false, "formation_energy_of_this_site's_vacancy_with_no_H,_before_any_settling_elsewhere,_by_charge_eV": {"+2": {"r²SCAN": 4.48, "HSE06": 4.67, "DD-PBE0": 5.53, "HISS": 5.81, "HSE06, relaxed": 4.76}, "0": {"r²SCAN": 3.41, "HSE06": 3.2, "DD-PBE0": 3.27, "HISS": 3.66, "HSE06, relaxed": 3.2}}, "energy_of_filling_it_from_H₂,_for_each_H,_with_electrons_at_the_conduction_edge_eV": {"from charge 0 to 0": {"r²SCAN": 0.31, "HSE06": 0.35, "DD-PBE0": 0.33, "HISS": 0.25, "HSE06, relaxed": 0.35}, "from charge +2 to 0": {"r²SCAN": -0.22, "HSE06": -0.38, "DD-PBE0": -0.8, "HISS": -0.83, "HSE06, relaxed": -0.43}}, "note_on_the_runs": "A run of rough relaxations has up to four, with the time of all and the steps of the longest.", "run_times": ["rough r²SCAN relaxations of a search, in our DFT code, 29 runs (180 to 181 atoms): 53 to 951 s each on 8 vCPUs (AMD EPYC, Intel Xeon).", "relaxations with a learned potential, and not DFT, 2 runs (181 atoms): 5 to 6 s each on one shared H100.", "r²SCAN relaxation and single point, in our DFT code, 3 runs (180 to 181 atoms): 169 to 306 s each on 8 vCPUs (AMD EPYC).", "single points in HSE06, DD-PBE0, HISS, with the search for lower states, in our DFT code, 3 runs (180 to 181 atoms): 38 to 57 s each on one H200.", "HSE06 relaxation and single point, in our DFT code, 3 runs (180 to 181 atoms): 21 to 28 s each on one H200.", "r²SCAN force constants by finite differences, in our DFT code, 3 runs (180 to 181 atoms): 290 to 619 s each on 8 vCPUs (AMD EPYC).", "the molecule O₂ in each method, in our DFT code (2 atoms): 256 s on 8 vCPUs (AMD EPYC).", "the molecule H₂ in each method, in our DFT code (2 atoms): 149 s on 8 vCPUs (AMD EPYC).", "single points in r²SCAN, HSE06, DD-PBE0, HISS, with the search for lower states, in our DFT code (180 atoms): 139 s on one H200.", "single points in HSE06, with the search for lower states, in our DFT code (180 atoms): 39 s on one H200."]}